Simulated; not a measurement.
{"formula": "LaRu2As2", "space_group": "I4/mmm", "property": "surface energy and work function", "of": {"face": "(1 0 1)", "termination": "half a plane of La, with Ru at 0.97 Å beneath it as cut"}, "method": {"name": "r²SCAN on a slab", "program": "dft"}, "notes": ["The cut leaves half of one plane on each side, and a face that ends in a whole plane can have very different values.", "The cut breaks 16.4 La–As (3.32 Å), 16.4 La–Ru (3.44 Å), 8.2 Ru–As (2.42 Å) and 8.2 Ru–Ru (2.95 Å) bonds per nm², for the two new faces together.", "The slab is bare and stoichiometric. A learned potential (PET-OMat) chose its cut and starting positions, from which r²SCAN relaxed it."], "caution": "Some of these results are doubtful; see the notes after them.", "values": {"surface_energy_J_per_m2": null, "work_function_eV": null}, "structure": {"cell": {"a": 4.175, "c": 10.941}, "sites": [["La", "2a", 0, 0, 0], ["Ru", "4d", 0, 0.5, 0.25], ["As", "4e", 0, 0, 0.362]], "relaxed_in": "r²SCAN", "starting_structure": "a calculated one from the Materials Project", "slab": {"atoms": 40, "thickness_A": 15.6, "surface_cell": {"a": 4.18, "b": 11.71, "gamma": 90.0}}}, "ground_state": {"method": "r²SCAN", "program": "dft", "energy_above_hull_meV_per_atom": 8, "magnetic_order": "none"}, "notes_on_the_results": {"notes": ["More than 3.5 Å below the face, neighbouring atoms move 0.5 Å against each other as the slab relaxes, so it may no longer be a piece of this crystal. So its figures are unreliable, and none is given as a value."], "on_the_method": {"known_error": "None applies, since it gives no value."}}, "run_times": {"this_property": ["The learned potential PET-OMat, first guess at the structure, which DFT may not use (5 atoms): 8 s on 4 vCPUs (AMD EPYC).", "The learned potential PET-OMat, screening and relaxations of candidate slabs, 3 runs (at most 112 atoms): from 46 s (1 face) to 2.6 min (12 faces) on 16 vCPUs (AMD EPYC), summing to 4.2 min.", "r²SCAN relaxation in a fixed cell, 5 runs (cell with vacuum): from 17 s (15 atoms, 81 k-points, 5 steps) to 83 s (30 atoms, 45 k-points, 8 steps) on 16 vCPUs (AMD EPYC), summing to 4.8 min.", "r²SCAN single point, 4 runs: from 41 s (5 atoms, 2,028 k-points) to 71 s (5 atoms, 2,184 k-points) on 4 vCPUs (AMD EPYC), summing to 3.6 min.", "r²SCAN single point, 6 runs: from 18 s (10 atoms, 1,105 k-points) to 81 s (40 atoms, 65 k-points, cell with vacuum) on 16 vCPUs (AMD EPYC), summing to 4.5 min.", "Together these used 3.8 vCPU-hours.", "These runs were for 5 cuts of its faces together."]}}